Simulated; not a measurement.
{"formula": "GeSe2", "space_group": "I-42d", "property": "a dopant's or impurity's charge states, levels and formation energy", "of": {"defect": "interstitial Ru"}, "series": ["Guests between the atoms in GeSe2 (I-42d)", "Ru between the atoms in different crystals"], "results": {"r²SCAN+rVV10": {"method": {"name": "r²SCAN+rVV10 supercell at one k-point, searched from several starting structures in PBEsol, corrected for its size, and set against HSE06's band edges", "program": "VASP 6.6.1 for the supercells and the alignment of the band edges, and our DFT code for the host's permittivities, gap in HSE06 and competing phases, with our own scripts for the search, the relaxations and the size correction", "known_error": "As it's run here, against 10 measured levels of interstitials (all in Si or Ge), this method was 0.08 eV off on average, or 7% of the gap (18% at worst), where guessing mid-gap is 27% off. Any that it didn't find in the gap (2) count as at its edge. That passed our mark. As it's run here, against 33 measured levels of 4d and 5d metals on a site (21 in Si or Ge), this method was 0.18 eV off on average, or 14% of the gap (35% at worst), and mostly too high, where guessing mid-gap is 26% off. Any that it didn't find in the gap (5) count as at its edge. That passed our mark. The tests of the method as it's run here weren't blind: the calculation, and our rules for which values count, were refined after results on those cases had been seen, though nothing was fitted to them. Formation energies were checked only for 8 interstitial 3d metals in Si, and were 0.43 eV (16%) from measured ones on average, and mostly too low.", "formation_energies": "They are VASP's, and aren't shifted to our DFT code's, since no repeat in that code gave one. Only one of the host's elements is set by our DFT code's formation energy of the host. VASP's PAW files here are lighter, and on 247 binary compounds such files' formation energies differed from our DFT code's by 2% on average, but by up to 0.6 eV an ion in oxides."}, "values": {"stable_charges": null, "transition_levels": null, "formation_energy_with_fermi_level_at_valence_band_top_eV": null, "formation_energy_with_fermi_level_in_mid_gap_eV": null}}, "HSE06": {"method": {"name": "HSE06 supercell at one k-point, with the atoms relaxed from where r²SCAN+rVV10 left them after a search in PBEsol, and also from where the other hybrid did, and corrected for its size", "program": "Our DFT code, after the semilocal runs in VASP 6.6.1, with our own scripts for the search, the relaxations and the size correction", "known_error": "As it's run here, against 9 measured levels of interstitials (all in Si or Ge), this method was 0.13 eV off on average, or 12% of the gap (28% at worst), where guessing mid-gap is 26% off. Any that it didn't find in the gap (2) count as at its edge. That missed our pass mark, since it lacked over a fifth of the levels. It gave no value for 1 more. As it's run here, against 33 measured levels of 4d and 5d metals on a site (21 in Si or Ge), this method was 0.12 eV off on average, or 10% of the gap (32% at worst), and mostly too high, where guessing mid-gap is 26% off. Any that it didn't find in the gap (6) count as at its edge. That passed our mark. The tests of the method as it's run here weren't blind: the calculation, and our rules for which values count, were refined after results on those cases had been seen, though nothing was fitted to them."}, "values": {"stable_charges": null, "transition_levels": null}}, "DD-RSH-CAM": {"method": {"name": "DD-RSH-CAM supercell at one k-point, with the atoms relaxed from where r²SCAN+rVV10 left them after a search in PBEsol, and corrected for its size", "program": "Our DFT code, after the semilocal runs in VASP 6.6.1, with our own scripts for the search, the relaxations and the size correction", "known_error": "As it's run here, against 9 measured levels of interstitials (all in Si or Ge), this method was 0.23 eV off on average, or 20% of the gap (54% at worst), and mostly too high, where guessing mid-gap is 26% off. Any that it didn't find in the gap (2) count as at its edge. That missed our pass mark, since it lacked over a fifth of the levels. It gave no value for 1 more. As it's run here, against 31 measured levels of 4d and 5d metals on a site (21 in Si or Ge), this method was 0.17 eV off on average, or 13% of the gap (32% at worst), and mostly too high, where guessing mid-gap is 25% off. Any that it didn't find in the gap (6) count as at its edge. That passed our mark. It gave no value for 2 more. The tests of the method as it's run here weren't blind: the calculation, and our rules for which values count, were refined after results on those cases had been seen, though nothing was fitted to them."}, "values": {"stable_charges": null, "transition_levels": null}}}, "explaining_quantities": {"about": "These are for the first supercell, and the charges that came out stable, except those whose energy is only an estimate. Each functional relaxes from the last one's structure, and stops once it's predicted to gain under 8 meV more (16 in r²SCAN, after its first step), so distances may be a few hundredths of an Å off its own minimum, or still the last one's. One k-point can split bonds that should be equal, by as much as 6% for a soft centre in a narrow gap, and so a splitting of that size doesn't show a real distortion. A guest's move off its site may be false too. Orbitals are Kohn–Sham ones at the supercell's one k-point, which misses the band edges, and count from that functional's own valence-band top with no correction for the cell's charge, so they aren't transition levels. The nearest atoms needn't all be bonded.", "host_band_edges_on_r²SCAN+rVV10's_structure_with_the_mean_potentials_aligned": {"r²SCAN+rVV10": {"valence_band_top_eV": 0.0, "conduction_band_bottom_eV": 1.8}, "HSE06": {"valence_band_top_eV": -0.28, "conduction_band_bottom_eV": 2.09}}, "r²SCAN+rVV10": {"moments_and_shares": "within VASP's atomic spheres", "by_charge": {"+2": {"is_settled": false, "nearest_atoms_Å": {"Se": [2.48, 2.48, 2.55, 2.56, 2.65]}, "largest_move_of_a_host_atom_Å": 0.77, "the_cell's_moment_μB": 0, "highest_filled_orbital": {"eV": -0.08, "percent_on_the_guest": 37}, "lowest_empty_orbital": {"eV": 1.74, "percent_on_the_guest": 25}}, "0": {"is_settled": false, "nearest_atoms_Å": {"Ge": [2.33], "Se": [2.46, 2.52, 2.53, 2.57, 2.88]}, "largest_move_of_a_host_atom_Å": 0.66, "the_cell's_moment_μB": 0, "highest_filled_orbital": {"eV": 0.54, "percent_on_the_guest": 56}, "lowest_empty_orbital": {"eV": 1.7, "percent_on_the_guest": 30}}, "-2": {"is_settled": false, "nearest_atoms_Å": {"Ge": [2.35, 2.37], "Se": [2.39, 2.47, 2.64, 2.67]}, "largest_move_of_a_host_atom_Å": 0.89, "the_cell's_moment_μB": 0, "highest_filled_orbital": {"eV": 0.76, "percent_on_the_guest": 56}, "lowest_empty_orbital": {"eV": 1.91, "percent_on_the_guest": 29}}, "-3": {"is_settled": false, "nearest_atoms_Å": {"Ge": [2.37], "Se": [2.4, 2.48, 2.59, 2.61]}, "largest_move_of_a_host_atom_Å": 0.97, "the_cell's_moment_μB": 1, "moment_on_the_guest_μB": 0.47, "highest_filled_orbital": {"eV": 0.65, "percent_on_the_guest": 33}, "lowest_empty_orbital": {"eV": 1.18, "percent_on_the_guest": 40}}, "-4": {"is_settled": false, "nearest_atoms_Å": {"Ge": [2.33, 2.46], "Se": [2.46, 2.52, 2.53, 2.59]}, "largest_move_of_a_host_atom_Å": 0.99, "the_cell's_moment_μB": 0, "highest_filled_orbital": {"eV": 0.87, "percent_on_the_guest": 37}, "lowest_empty_orbital": {"eV": 1.76, "percent_on_the_guest": 16}}}}, "HSE06": {"moments_and_shares": "Hirshfeld's and Voronoi's, in our DFT code", "by_charge": {"+2": {"is_settled": false, "nearest_atoms_Å": {"Se": [2.47, 2.47, 2.53, 2.53, 2.64, 2.64]}, "largest_move_of_a_host_atom_Å": 0.79, "the_cell's_moment_μB": 0, "highest_filled_orbital": {"eV": -0.16, "percent_on_the_guest": 10}, "lowest_empty_orbital": {"eV": 2.4, "percent_on_the_guest": 13}}, "0": {"is_settled": false, "nearest_atoms_Å": {"Ge": [2.32], "Se": [2.47, 2.5, 2.5, 2.58, 2.89]}, "largest_move_of_a_host_atom_Å": 0.69, "the_cell's_moment_μB": 0, "highest_filled_orbital": {"eV": 0.45, "percent_on_the_guest": 34}, "lowest_empty_orbital": {"eV": 2.37, "percent_on_the_guest": 18}}, "-2": {"is_settled": false, "nearest_atoms_Å": {"Ge": [2.35, 2.37], "Se": [2.4, 2.44, 2.61, 2.63]}, "largest_move_of_a_host_atom_Å": 0.89, "the_cell's_moment_μB": 0, "highest_filled_orbital": {"eV": 0.68, "percent_on_the_guest": 36}, "lowest_empty_orbital": {"percent_on_the_guest": 24}}, "-3": {"is_settled": false, "nearest_atoms_Å": {"Ge": [2.35, 2.52], "Se": [2.39, 2.47, 2.59, 2.65]}, "largest_move_of_a_host_atom_Å": 1.03, "the_cell's_moment_μB": 1, "moment_on_the_guest_μB": 0.54, "highest_filled_orbital": {"eV": 0.65, "percent_on_the_guest": 18}, "lowest_empty_orbital": {"eV": 1.83, "percent_on_the_guest": 30}}, "-4": {"is_settled": false, "nearest_atoms_Å": {"Ge": [2.31, 2.44], "Se": [2.45, 2.51, 2.56, 2.63]}, "largest_move_of_a_host_atom_Å": 1.07, "the_cell's_moment_μB": 0, "highest_filled_orbital": {"eV": 0.92, "percent_on_the_guest": 24}, "lowest_empty_orbital": {"eV": 2.4, "percent_on_the_guest": 8}}}}, "DD-RSH-CAM": {"moments_and_shares": "Hirshfeld's and Voronoi's, in our DFT code", "by_charge": {"+2": {"is_settled": false, "nearest_atoms_Å": {"Se": [2.47, 2.48, 2.55, 2.65]}, "largest_move_of_a_host_atom_Å": 0.76, "the_cell's_moment_μB": 0, "highest_filled_orbital": {"eV": -0.18, "percent_on_the_guest": 2}, "lowest_empty_orbital": {"eV": 2.86, "percent_on_the_guest": 9}}, "0": {"is_settled": false, "nearest_atoms_Å": {"Ge": [2.34], "Se": [2.44, 2.59, 2.6, 2.62]}, "largest_move_of_a_host_atom_Å": 0.66, "the_cell's_moment_μB": 2, "moment_on_the_guest_μB": 1.73, "highest_filled_orbital": {"eV": 0.48, "percent_on_the_guest": 28}, "lowest_empty_orbital": {"eV": 2.9, "percent_on_the_guest": 12}}, "-2": {"is_settled": false, "nearest_atoms_Å": {"Se": [2.41, 2.42, 2.62, 2.62]}, "largest_move_of_a_host_atom_Å": 0.89, "the_cell's_moment_μB": 0, "highest_filled_orbital": {"eV": 0.6, "percent_on_the_guest": 13}, "lowest_empty_orbital": {"eV": 2.99, "percent_on_the_guest": 22}}, "-3": {"is_settled": false, "nearest_atoms_Å": {"Ge": [2.35, 2.52], "Se": [2.39, 2.47, 2.6, 2.69]}, "largest_move_of_a_host_atom_Å": 1.03, "the_cell's_moment_μB": 1, "moment_on_the_guest_μB": 0.7, "highest_filled_orbital": {"eV": 0.66, "percent_on_the_guest": 15}, "lowest_empty_orbital": {"eV": 2.4, "percent_on_the_guest": 29}}, "-4": {"is_settled": false, "nearest_atoms_Å": {"Ge": [2.3, 2.44], "Se": [2.46, 2.51, 2.56, 2.68]}, "largest_move_of_a_host_atom_Å": 1.06, "the_cell's_moment_μB": 0, "highest_filled_orbital": {"eV": 0.93, "percent_on_the_guest": 20}, "lowest_empty_orbital": {"eV": 2.84, "percent_on_the_guest": 7}}}}}, "structure": {"host": {"relaxed_in": "r²SCAN+rVV10", "relaxed_by": "our DFT code", "cell": {"a": 5.793, "c": 9.642}, "sites": [["Ge", "4a", 0, 0, 0], ["Se", "8d", 0.2477, 0.25, 0.125]], "starting_structure": "a calculated one from the Materials Project"}, "defect_in_r²SCAN+rVV10": {"supercell_vectors_Å": [[-11.586, 0.0, 0.0], [0.0, -11.586, 0.0], [-5.793, -5.793, 9.642]], "the_16_nearest_atoms_from_the_guest_by_charge_Å": {"+2, not settled": [["Se", 1.66, -1.8, -0.38], ["Se", -1.67, 1.79, -0.41], ["Se", -1.26, -1.15, -1.89], ["Se", 1.29, 1.16, -1.88], ["Se", -1.22, -1.35, 1.93], ["Se", 1.19, 1.35, 1.96], ["Ge", 0.0, 3.2, -1.41], ["Ge", 0.0, -3.2, -1.42], ["Ge", 0.0, 0.03, -3.64], ["Ge", -2.81, -2.94, 0.93], ["Ge", 2.76, 2.97, 0.99], ["Ge", -2.76, 0.03, 3.27], ["Ge", 2.73, -0.04, 3.3], ["Ge", 2.95, -3.08, 1.2], ["Ge", -2.99, 3.08, 1.16], ["Se", 4.32, 1.56, -0.09]], "0, not settled": [["Ge", 2.05, 0.59, 0.94], ["Se", 0.57, -0.16, -2.39], ["Se", -0.1, 2.51, 0.14], ["Se", 0.2, -0.52, 2.47], ["Se", -2.52, -0.49, 0.16], ["Se", 0.41, -2.85, -0.17], ["Ge", 2.16, -1.75, -1.36], ["Se", 3.8, -0.67, -0.04], ["Ge", -1.11, 1.01, 3.68], ["Ge", -1.02, -1.68, -3.61], ["Ge", 1.42, 3.83, -1.16], ["Ge", -3.95, 1.15, 1.21], ["Se", -2.53, 2.52, 2.51], ["Se", 3.05, 2.38, 2.14], ["Ge", -3.94, -1.81, -1.28], ["Se", -2.7, 2.57, -2.61]], "-2, not settled": [["Ge", 0.37, 0.51, 2.26], ["Ge", 0.7, -2.25, -0.22], ["Se", -1.68, -0.12, -1.7], ["Se", 1.48, 1.64, -1.11], ["Se", -1.24, 2.09, 1.03], ["Se", 2.13, -0.99, 1.28], ["Ge", 0.28, 3.45, -0.18], ["Se", -1.1, -0.81, 3.57], ["Se", -0.95, -3.64, 0.83], ["Ge", -2.67, -2.02, -2.58], ["Se", -4.06, -0.71, 1.09], ["Se", 1.86, -0.77, -3.83], ["Se", 1.76, 2.12, 3.36], ["Se", 1.98, -3.76, -1.51], ["Se", -4.03, 2.2, -1.41], ["Ge", 3.34, -2.22, -2.66]], "-3, not settled": [["Ge", 1.99, 0.41, 1.21], ["Se", 0.69, 0.07, -2.3], ["Se", -0.18, 2.43, 0.46], ["Ge", 1.53, -1.95, -0.56], ["Se", -2.45, -0.8, 0.14], ["Se", 0.1, -0.78, 2.5], ["Se", 3.52, -1.25, 0.61], ["Ge", 1.33, 3.41, -1.06], ["Ge", -0.99, -2.12, -3.1], ["Se", 0.23, -3.9, 0.2], ["Se", 2.62, 1.85, -2.29], ["Ge", -1.27, 0.64, 3.87], ["Ge", -3.93, 0.79, 1.25], ["Se", -2.65, 2.21, -2.42], ["Se", -2.62, 2.18, 2.64], ["Se", 3.05, 2.11, 2.45]], "-4, not settled": [["Ge", 1.98, 0.4, 1.17], ["Ge", 1.4, -1.94, -0.58], ["Se", 0.61, 0.13, -2.38], ["Se", -0.28, 2.47, 0.37], ["Se", -2.4, -0.8, 0.16], ["Se", 0.06, -0.76, 2.48], ["Se", 3.46, -1.29, 0.57], ["Ge", 1.25, 3.41, -1.13], ["Ge", -1.02, -2.09, -3.12], ["Se", 2.53, 1.84, -2.34], ["Se", 0.17, -3.98, 0.17], ["Ge", -1.32, 0.63, 3.86], ["Ge", -3.93, 0.79, 1.21], ["Se", -2.69, 2.2, -2.49], ["Se", -2.67, 2.19, 2.65], ["Se", 3.03, 2.12, 2.41]]}}}, "notes": {"on all the methods": ["Charges from +4 to −4 were calculated, in a supercell of 48 atoms whose images lie 11.6 Å apart. There, at one mean-value k-point, away from Γ, VASP relaxed 40 defect structures with PBEsol, and then, with r²SCAN+rVV10, the best at each charge that the defect held. A relaxation stops, often at its first step in the second functional, once it is predicted to gain under 4 meV more in the first or 8 meV in the second (16 after its first step), and that gain is counted. One that runs out of steps may have up to 50 meV left. The size correction (after Kumagai and Oba) uses a static permittivity of 9.4 to 10.5 by axis.", "Only its likeliest places were calculated, so a lower one may have been missed.", "A guest that takes a host atom's site, and leaves that atom between the others, can count as this defect too, but the search often misses such forms. The values aren't compared with those of the two as separate defects, which may cost less.", "Only the nearest neighbours are listed, so longer bonds may be left out.", "Every value leaves out spin–orbit coupling, which in r²SCAN+rVV10 narrows the host's gap by 0.06 eV (4%).", "The host was relaxed with its symmetry kept. On a coarser k-mesh that both codes took, VASP's gap with the supercell's PAW files differs from our DFT code's in HSE06 by +0.000 eV (+0.0%), and in DD-RSH-CAM by −0.019 eV (−0.7%).", "DD-RSH-CAM's share of exact exchange comes from the electronic permittivity in r²SCAN, and wasn't made self-consistent. Fitted to the screening in the random-phase approximation on r²SCAN's bands, its inverse range is 1.19 Å⁻¹.", "The search can miss a lower structure. In the quickest 59 settled defects of a random sample, twelve further random starting structures at each charge that they held lowered the least energy at some Fermi level by over 0.1 eV in 8, in r²SCAN's first supercell, and by up to 1.3 eV (26% of that gap). This record's search had no such random structures.", "To scale any error here, 0.1 eV is 4.2% of this crystal's gap in HSE06. The tests and other runs of ours that the methods' notes cite mostly used earlier builds of the programs."], "on r²SCAN+rVV10": ["The band edges are HSE06's, by our DFT code, 2.4 eV apart, with the top placed by VASP. Aligned by the mean electrostatic potential, HSE06's valence-band top lies 0.28 eV below r²SCAN+rVV10's, and its conduction-band bottom 0.29 eV above r²SCAN+rVV10's, whose gap is 1.80 eV with the supercell's settings. Unless it is said below, a deep level stays put while those edges move, so its depth changes by that edge's shift.", "The defect's levels aren't settled, since at a charge of −4 a rearrangement reached the far half of the cell. Started from the same rearrangement, the perfect supercell gains nothing that matters in PBEsol, so the rearrangement is the defect's own, and reaches too far for this cell.", "The study goes on without counting those runs of the defect, so none of the numbers below is settled. As the Fermi level rises through the gap, the defect's charge goes from +2 to 0, then −2, then −3, then −4. (+2/0) lies 1.33 eV above the valence-band top and 1.04 eV below the conduction-band bottom. It takes more than one electron at once, but there the charge +1 lies 0.06 eV higher, so near that a negative U isn't shown. (0/−2) lies 1.74 eV above the valence-band top and 0.64 eV below the conduction-band bottom.", "At a charge of 0, it has 1 Ge at 2.33 Å and 4 Se at 2.46 to 2.57 Å. At a charge of −4, it has 2 Ge at 2.33 to 2.46 Å and 4 Se at 2.46 to 2.59 Å, and 2 Se atoms have moved 0.8 to 1.0 Å off their sites, and two Se have formed a bond of 2.57 Å.", "Formation energy, not settled: 2.59 eV with the Fermi level in mid-gap (0.22 eV at the valence-band top and 1.31 eV at the conduction-band bottom), under the conditions of growth that favour the defect most, with a chemical potential, counted from the element at 0 K, of −0.80 eV for Ru, in equilibrium with solid GeSe from Alexandria and solid RuSe₂ from the Materials Project.", "At a charge of 0 the defect can capture a hole from the valence-band top, which frees 1.27 eV. Its luminescence isn't settled, since its levels aren't, so these numbers are only for information. The atoms then move, by 27.7 amu^½ Å in mass-weighted distance, and give 0.71 eV to phonons, so the emission peaks at 0.56 eV. By the forces that set off that motion, the phonons' mean energy is 13 meV, and so the Huang–Rhys factor is 54. That makes the band 0.23 eV wide at half its height in the cold, and 0.46 eV at 300 K. The two states' parabolas cross 0.11 eV up, which is the classical barrier to capture without light. Any error in HSE06's gap passes into these energies. The two charges' structures weren't found in matching places and orientations, and copies that are alike in the crystal can differ in energy in this supercell at its one k-point. So the final state was relaxed again from its copy nearest the initial structure, and ended 0.08 eV higher. The relaxation above is to the state as first found, and is unsure by at least that difference, which is 11% of it. This capture is at the level (+1/0), 1.27 eV above the valence-band top and 1.11 eV below the conduction-band bottom. That isn't among the levels above, since the state at a charge of +1 misses being stable by 0.06 eV where it comes nearest. In that state, with one unpaired electron and 76% of the atoms' spin on one Ge, three Se and one Ru, it has 6 Se at 2.45 to 2.64 Å, and 4 Se atoms have moved 0.6 to 0.7 Å off their sites.", "At a charge of −4 at least one starting structure didn't settle, or moved atoms too far out for this cell, and is left out. Where Ru has a partly filled d or f shell, its levels are less sure, since r²SCAN misplaces such a shell. The spin isn't settled, since with two unpaired electrons the charge of 0 lies only about 0.09 eV higher than with none. At a charge of −4 even the tetrahedra far from the defect turn, though they keep their bonds, so the energy there depends more than usual on the cell's size. That near the conduction-band bottom, and at so high a charge, (−2/−3) and (−3/−4) may not lie in the gap at all, given the error of the correction for the cell's size. The search stops at a charge of −4, though the defect may have room for more electrons. So a level may be missing, and the formation energy too high where the Fermi level is high.", "These further numbers aren't settled. Another state at a charge of −4 isn't counted, since a rearrangement reached the far half of the cell. If it is counted, then by r²SCAN+rVV10's own states, at +4, +2, +1, 0, −1, −2, −3 and −4, (−2/−4) lies 0.41 eV below the conduction-band bottom. At a charge of +1 the search for a trapped electron found one that is bound by 1.02 eV, but only 23% of it lies on its leading atom. The distortion that traps the electron costs 0.64 eV, so that its light would peak at 0.71 eV.", "The chemical potentials rest on energies at 0 K in r²SCAN+rVV10, by our DFT code, of the elements, the host and any competing phases, each relaxed within its symmetry and searched for lower magnetic states in small cells. Those phases were picked from lists of known and predicted crystals by earlier calculations and learned potentials' estimates, so one may have been missed. Unmeasured cells that seem to be only the host with a little of the guest weren't counted."], "on HSE06": ["The defect's levels aren't settled, since at a charge of −4 a rearrangement reached the far half of the cell. Started from the same rearrangement, the perfect supercell gains nothing that matters in PBEsol, so the rearrangement is the defect's own, and reaches too far for this cell. The study goes on without counting those runs of the defect, so none of the numbers below is settled.", "Our DFT code then relaxed the perfect cell and 13 of the defect's structures in HSE06, on the same lattice but without dispersion forces. The perfect cell's atoms moved by up to 0.02 Å, which gained 0.05 eV, and the defect's structures were given the same moves beforehand. The valence-band top and the gap of 2.44 eV are HSE06's by our DFT code for the crystal's own cell, whose atoms were relaxed likewise, but on a k-mesh and with its symmetry kept. That widened the gap by 0.07 eV.", "At each structure's end our DFT code searched for a lower electronic state, with the net spin free. The atoms were held in that search, so it can miss a state that is lower only once they have moved. For the states that count it found none more than 0.03 eV lower.", "At a charge of 0 the defect was also relaxed from the structure and spin that it has in DD-RSH-CAM, which gave no clearly lower state that it holds tightly.", "As the Fermi level rises through the gap, the defect's charge goes from +2 to 0, then −2, then −3, then −4. (+2/0) lies 1.49 eV above the valence-band top and 0.96 eV below the conduction-band bottom. It takes more than one electron at once, but there the charge +1 lies 0.08 eV higher, so near that a negative U isn't shown. (0/−2) lies 1.89 eV above the valence-band top and 0.56 eV below the conduction-band bottom.", "At a charge of +2, it has 6 Se at 2.47 to 2.64 Å, and 2 Se atoms have moved 0.8 Å towards it. At a charge of 0, it has 1 Ge at 2.32 Å and 4 Se at 2.47 to 2.58 Å. At a charge of −3, with one unpaired electron and 51% of the atoms' spin on one Ru, it has 2 Ge at 2.35 to 2.52 Å and 4 Se at 2.39 to 2.65 Å, and 2 Se atoms have moved 0.8 to 1.0 Å off their sites, and two Se have formed a bond of 2.53 Å. At a charge of −4, it has 2 Ge at 2.31 to 2.44 Å and 4 Se at 2.45 to 2.63 Å, and 2 Se atoms have moved 0.9 to 1.1 Å off their sites, and two Se have formed a bond of 2.47 Å.", "The defect's own relaxation in HSE06 gained 0.03 eV at +4, 0.03 eV at +2, 0.04 eV at +1, 0.03 eV at 0, 0.04 eV at −1, 0.05 eV at −2, 0.06 eV at −3 and 0.10 eV at −4.", "At a charge of 0 the defect can capture a hole from the valence-band top, which frees 1.40 eV. Its luminescence isn't settled, since its levels aren't, so these numbers are only for information. The atoms then move, by 27.7 amu^½ Å in mass-weighted distance, and give 0.83 eV to phonons, so the emission peaks at 0.57 eV. By the forces that set off that motion, the phonons' mean energy is 13 meV, and so the Huang–Rhys factor is 66. That makes the band 0.24 eV wide at half its height in the cold, and 0.49 eV at 300 K. The two states' parabolas cross 0.10 eV up, which is the classical barrier to capture without light. Any error in HSE06's gap passes into these energies. The two charges' structures weren't found in matching places and orientations, and copies that are alike in the crystal can differ in energy in this supercell at its one k-point. So the final state was relaxed again from its copy nearest the initial structure, and ended 0.08 eV higher. The relaxation above is to the state as first found, and is unsure by at least that difference, which is 9% of it. This capture is at the level (+1/0), 1.40 eV above the valence-band top and 1.04 eV below the conduction-band bottom. That isn't among the levels above, since the state at a charge of +1 misses being stable by 0.08 eV where it comes nearest. In that state, with one unpaired electron and 64% of the atoms' spin on three Se and one Ge, it has 6 Se at 2.44 to 2.62 Å, and 4 Se atoms have moved 0.6 to 0.7 Å off their sites.", "At a charge of −4 at least one starting structure didn't settle, or moved atoms too far out for this cell, and is left out. Where Ru has a partly filled d or f shell, its levels are less sure, since its starting structures and spins come from semilocal functionals, and a hybrid too can misplace such a shell. At a charge of −4 even the tetrahedra far from the defect turn, though they keep their bonds, so the energy there depends more than usual on the cell's size. That near the conduction-band bottom, and at so high a charge, (−2/−3) and (−3/−4) may not lie in the gap at all, given the error of the correction for the cell's size. The search stops at a charge of −4, though the defect may have room for more electrons. So a level may be missing where the Fermi level is high.", "These further numbers aren't settled. Another state at a charge of −4 isn't counted, since a rearrangement reached the far half of the cell before the hybrid's own relaxation. If it is counted, then by HSE06's own states, at +4, +2, +1, 0, −1, −2, −3 and −4, (−2/−4) lies 0.45 eV below the conduction-band bottom."], "on DD-RSH-CAM": ["The defect's levels aren't settled, since at a charge of −4 a rearrangement reached the far half of the cell. Started from the same rearrangement, the perfect supercell gains nothing that matters in PBEsol, so the rearrangement is the defect's own, and reaches too far for this cell. The study goes on without counting those runs of the defect, so none of the numbers below is settled.", "Our DFT code then relaxed the perfect cell and twelve of the defect's structures in DD-RSH-CAM, on the same lattice but without dispersion forces. The perfect cell's atoms moved by up to 0.02 Å, which gained 0.07 eV, and the defect's structures were given the same moves beforehand. The valence-band top and the gap of 2.85 eV are DD-RSH-CAM's by our DFT code for the crystal's own cell, whose atoms were relaxed likewise, but on a k-mesh and with its symmetry kept. That widened the gap by 0.09 eV. DD-RSH-CAM's share of exact exchange falls from 100% at short range to 14% at long range, which is the inverse of the crystal's electronic permittivity, and is half way between at 0.4 Å.", "At each structure's end our DFT code searched for a lower electronic state, with the net spin free. The atoms were held in that search, so it can miss a state that is lower only once they have moved. For the states that count it found none more than 0.03 eV lower.", "As the Fermi level rises through the gap, the defect's charge goes from +2 to 0, then −2, then −3, then −4. (+2/0) lies 1.67 eV above the valence-band top and 1.18 eV below the conduction-band bottom. It takes more than one electron at once (negative U), and there the charge +1 lies 0.17 eV higher. (0/−2) lies 2.24 eV above the valence-band top and 0.61 eV below the conduction-band bottom.", "That puts (+2/0) 1.04 eV, (0/−2) 0.64 eV, (−2/−3) 0.19 eV and (−3/−4) 0.11 eV below HSE06's conduction-band bottom.", "At a charge of 0, with two unpaired electrons and 79% of the atoms' spin on one Ru, it has 1 Ge at 2.34 Å and 4 Se at 2.44 to 2.62 Å. At a charge of −3, with one unpaired electron and 62% of the atoms' spin on one Ru, it has 2 Ge at 2.35 to 2.52 Å and 4 Se at 2.39 to 2.69 Å, and one Se atom has moved 1.0 Å off its site, and two Se have formed a bond of 2.52 Å. At a charge of −4, it has 2 Ge at 2.30 to 2.44 Å and 4 Se at 2.46 to 2.68 Å, and 2 Se atoms have moved 0.9 to 1.1 Å off their sites, and two Se have formed a bond of 2.47 Å.", "The defect's own relaxation in DD-RSH-CAM gained 0.03 eV at +4, 0.04 eV at +2, 0.04 eV at +1, 0.06 eV at 0, 0.06 eV at −1, 0.10 eV at −2, 0.07 eV at −3 and 0.13 eV at −4.", "At a charge of 0 the defect can capture a hole from the valence-band top, which frees 1.50 eV. Its luminescence isn't settled, since its levels aren't, so these numbers are only for information. The atoms then move, by 23.3 amu^½ Å in mass-weighted distance, and give 0.76 eV to phonons, so the emission peaks at 0.74 eV. By the forces that set off that motion, the phonons' mean energy is 12 meV, and so the Huang–Rhys factor is 62. That makes the band 0.23 eV wide at half its height in the cold, and 0.47 eV at 300 K. The two states' parabolas cross 0.18 eV up, which is the classical barrier to capture without light. Any error in DD-RSH-CAM's gap passes into these energies. The two charges' structures weren't found in matching places and orientations, and copies that are alike in the crystal can differ in energy in this supercell at its one k-point. So the final state was relaxed again from its copy nearest the initial structure, and ended 0.07 eV higher. The relaxation above is to the state as first found, and is unsure by at least that difference, which is 10% of it. This capture is at the level (+1/0), 1.50 eV above the valence-band top and 1.35 eV below the conduction-band bottom. That isn't among the levels above, since the state at a charge of +1 misses being stable by 0.17 eV where it comes nearest. In that state, with one unpaired electron and 66% of the atoms' spin on three Se and one Ge, it has 6 Se at 2.45 to 2.64 Å, and 4 Se atoms have moved 0.6 to 0.7 Å off their sites.", "At a charge of −4 at least one starting structure didn't settle, or moved atoms too far out for this cell, and is left out. Where Ru has a partly filled d or f shell, its levels are less sure, since its starting structures and spins come from semilocal functionals, and a hybrid too can misplace such a shell. At a charge of −4 even the tetrahedra far from the defect turn, though they keep their bonds, so the energy there depends more than usual on the cell's size. That near the conduction-band bottom, and at so high a charge, (−3/−4) may not lie in the gap at all, given the error of the correction for the cell's size. The search stops at a charge of −4, though the defect may have room for more electrons. So a level may be missing where the Fermi level is high.", "These further numbers aren't settled. Another state at a charge of −4 isn't counted, since a rearrangement reached the far half of the cell before the hybrid's own relaxation. If it is counted, then by DD-RSH-CAM's own states, at +4, +2, +1, 0, −1, −2, −3 and −4, (0/−4) lies 0.61 eV below the conduction-band bottom."]}, "run_times": ["HSE06 single point, with a search for lower states, in our DFT code, 2 runs (48 to 49 atoms): 447 to 2,185 s each on 8 vCPUs (Intel Xeon).", "HSE06 relaxation, with a search for lower states, in our DFT code, 15 runs (48 to 49 atoms): 309 to 1,954 s each on 8 vCPUs (AMD EPYC, Intel Xeon).", "HSE06 band edges of the host in our DFT code, 2 runs (6 atoms): 10 to 18 s each on 16 vCPUs (AMD EPYC, Intel Xeon).", "HSE06 relaxation of the host's own cell in our DFT code (6 atoms): 11 s on 8 vCPUs (AMD EPYC).", "DD-RSH-CAM single point, with a search for lower states, in our DFT code, 2 runs (48 to 49 atoms): 631 to 2,427 s each on 8 vCPUs (Intel Xeon).", "DD-RSH-CAM relaxation, with a search for lower states, in our DFT code, 14 runs (48 to 49 atoms): 526 to 3,026 s each on 8 vCPUs (AMD EPYC, Intel Xeon).", "DD-RSH-CAM band edges of the host in our DFT code, 2 runs (6 atoms): 14 to 26 s each on 16 vCPUs (AMD EPYC, Intel Xeon).", "DD-RSH-CAM relaxation of the host's own cell in our DFT code (6 atoms): 17 s on 8 vCPUs (AMD EPYC)."]}